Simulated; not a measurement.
{"material": "amorphous Al₁O₀.₃₃N₀.₇₈ on monolayer MoS₂", "family": "amorphous insulators on monolayer channels", "design": {"channel": "MoS2", "host": "Al", "guest": null, "share": 0.3, "nitrogen": 0.7}, "what": "one periodic stack of amorphous Al₁O₀.₃₃N₀.₇₈ and monolayer MoS₂, with two interfaces", "formula": "Al72Mo12H8N58O25S24", "method": "A stack is periodic, with one perfect trigonal prismatic sheet of 12 formula units between the two faces of a film of the insulator. The film was melted and quenched alone by the learned potential PET-MAD, with every mass set to 25 u, and four hydrogens on each face, which extra anions balance (two H₂O in an oxide). Restraints kept it within 21 Å, the anions apart, and each hydrogen on an anion near its face. That potential, with D3's dispersion, laid the sheet on the film and set the stack's height. Then r²SCAN+rVV10 relaxed its atoms for up to about eight steps at Γ, and r²SCAN at one other k-point lined up the sheet and the film's middle by the potentials at their atoms. The insulator's edges are medians over 6 cells of the glass alone, which PET-MAD quenched and r²SCAN relaxed. They are from PBE0 with 1/ε∞ of exact exchange, in one snapshot of PET-MAD's zero-point and 300 K vibrations. The sheet is cut from the 2H crystal, as r²SCAN+rVV10 relaxes that. Its edges are the free sheet's in HSE06, each moved as spin–orbit coupling moves r²SCAN's. The code is our DFT code, but for the crystal, the spin–orbit shifts and the glass's ε∞, which are VASP's.", "check_against_measurements": {"summary": "This method failed its check, against 20 barriers for holes by photoemission on MoS₂ and WS₂ of one or more layers. A change of insulator was 1.31 eV off (root mean square), where 0.5 was allowed and predicting no change gives 1.28. The values were 1.0 eV off, and the worst, one each of TiO₂ and ZnO, 2.5 eV. Three changes of channel on silica were 0.95 eV off, against 0.57. Six conduction edges by internal photoemission were from 0.4 eV too low to 1.4 eV too high. These figures are from before hydrogen was tethered to the anions in the melt. The channel's gap, which the barrier for electrons subtracts, is unchecked, as are the density, the permittivity and the bonds.", "properties": {}}, "caveats": ["The barriers rest on the dipoles of the film's faces, which the potential and the assumed amount of hydrogen set, and the standard errors leave that out. The potential feels no long-range field, and nothing keeps a film unpolarised. So a stack's barriers are for the film's middle, between faces whose own can differ by 2 eV. An insulator that is grown on a sheet may meet it quite differently, and its screening of the sheet's gap isn't included.", "A stack has a gap if r²SCAN gives it over 0.3 eV at its one k-point. The others are averaged in, and the mean is unsound if they are the majority.", "By our own rule, a cell is partly crystallised if its cations' strongest Bragg peak is over half a perfect crystal's. Glassy ones have 0.15 to 0.4 of it, and some lie between.", "The hybrid's gaps of these glasses can miss those of real films by about 2 eV either way. Silica's is 9.9 eV against a measured 8.9 (Afanas'ev and Stesmans, 2000).", "The quick quench leaves defects in some films, such as molecules of water, or silicon with under four anions."], "this_stack": {"electron_barrier_ev": 1.332, "hole_barrier_ev": 0.942, "r2scan_gap_at_one_k_point_ev": 1.471}, "mean_of_all_stacks": {"electron_barrier_ev": 1.55, "hole_barrier_ev": 0.725, "percent_with_a_gap": 93.75}, "partly_crystallised": false, "strongest_bragg_peak_of_the_cations": 0.251, "closest_pair_across_without_hydrogen": {"atoms": "S–O", "angstrom": 2.74}, "hydrogens_on_no_anion": 0, "oxygens_with_two_or_more_hydrogens": 0, "quench_ps": 14.4, "structure_from_learned_potential": {"lattice_angstrom": [[11.0, 0.0, 0.0], [-5.5, 9.526, 0.0], [0.0, 0.0, 25.689]], "sites_fractional": [["Mo", 0.1683, 0.674, 0.0598], ["S", 0.8343, 0.3386, 0.0002], ["S", 0.8354, 0.3393, 0.1211], ["Mo", 0.3342, 0.0066, 0.0601], ["S", 0.0012, 0.6729, 0.0], ["S", 0.0016, 0.6729, 0.1205], ["Mo", 0.1677, 0.1731, 0.0606], ["S", 0.8345, 0.8389, 0.9999], ["S", 0.8344, 0.8399, 0.1208], ["Mo", 0.336, 0.5071, 0.0606], ["S", 0.0016, 0.173, 0.9997], ["S", 0.0011, 0.1728, 0.1212], ["Mo", 0.5023, 0.8404, 0.0598], ["S", 0.1695, 0.5067, 0.0004], ["S", 0.1685, 0.5083, 0.1193], ["Mo", 0.5005, 0.3401, 0.0612], ["S", 0.1673, 0.0061, 0.9997], ["S", 0.168, 0.0062, 0.121], ["Mo", 0.6681, 0.6729, 0.0606], ["S", 0.3349, 0.3411, 0.0004], ["S", 0.3335, 0.3403, 0.1216], ["Mo", 0.8345, 0.0062, 0.0604], ["S", 0.5024, 0.6727, 0.9997], ["S", 0.5028, 0.6743, 0.1205], ["Mo", 0.6688, 0.1727, 0.0607], ["S", 0.3351, 0.8405, 0.9992], ["S", 0.3348, 0.8409, 0.1196], ["Mo", 0.8347, 0.5054, 0.0606], ["S", 0.5021, 0.1745, 0.0004], ["S", 0.5013, 0.1727, 0.1213], ["Mo", 0.0012, 0.8394, 0.0604], ["S", 0.6671, 0.5058, 0.0006], ["S", 0.6682, 0.5064, 0.1217], ["Mo", 0.0009, 0.3389, 0.0604], ["S", 0.669, 0.0077, 0.9995], ["S", 0.6678, 0.0061, 0.1209], ["Al", 0.3948, 0.9869, 0.7447], ["N", 0.4251, 0.2536, 0.4045], ["O", 0.2341, 0.713, 0.3272], ["N", 0.4107, 0.7414, 0.513], ["O", 0.7437, 0.6212, 0.2565], ["Al", 0.1948, 0.4712, 0.3833], ["Al", 0.8933, 0.2568, 0.65], ["O", 0.0683, 0.7353, 0.4282], ["Al", 0.2144, 0.8128, 0.4759], ["O", 0.2202, 0.9306, 0.7628], ["N", 0.5865, 0.4544, 0.8601], ["Al", 0.5148, 0.6183, 0.7308], ["Al", 0.892, 0.1578, 0.7771], ["Al", 0.5671, 0.8378, 0.5547], ["Al", 0.12, 0.273, 0.4874], ["N", 0.9768, 0.929, 0.2487], ["Al", 0.2488, 0.4736, 0.6423], ["N", 0.6131, 0.2037, 0.871], ["N", 0.8316, 0.3751, 0.6866], ["Al", 0.0363, 0.4834, 0.476], ["Al", 0.1648, 0.0375, 0.4942], ["N", 0.5475, 0.4776, 0.7566], ["O", 0.3614, 0.4583, 0.5977], ["N", 0.8264, 0.7993, 0.4287], ["Al", 0.5043, 0.9081, 0.4679], ["Al", 0.7778, 0.4748, 0.643], ["Al", 0.4191, 0.7765, 0.8092], ["Al", 0.4868, 0.107, 0.5288], ["Al", 0.6427, 0.0925, 0.8288], ["Al", 0.0028, 0.8435, 0.4074], ["N", 0.6118, 0.0329, 0.5234], ["Al", 0.7784, 0.7451, 0.3539], ["O", 0.0047, 0.8765, 0.7058], ["O", 0.1573, 0.309, 0.4172], ["Al", 0.5785, 0.3926, 0.3693], ["N", 0.8521, 0.3201, 0.4781], ["N", 0.1314, 0.0265, 0.4209], ["N", 0.059, 0.1614, 0.3128], ["N", 0.0756, 0.646, 0.7235], ["N", 0.4104, 0.7609, 0.2335], ["N", 0.269, 0.3851, 0.8206], ["N", 0.5775, 0.316, 0.3061], ["O", 0.3154, 0.2014, 0.9023], ["O", 0.9363, 0.0611, 0.7326], ["N", 0.2273, 0.2064, 0.7232], ["Al", 0.8824, 0.0192, 0.2814], ["Al", 0.4141, 0.1615, 0.2816], ["Al", 0.9553, 0.6884, 0.5508], ["N", 0.5188, 0.6894, 0.8045], ["N", 0.0966, 0.6516, 0.5186], ["N", 0.5207, 0.8754, 0.617], ["Al", 0.9044, 0.9509, 0.5634], ["Al", 0.7061, 0.8293, 0.7924], ["Al", 0.7346, 0.3875, 0.8643], ["Al", 0.7233, 0.5607, 0.7986], ["N", 0.069, 0.7687, 0.853], ["N", 0.4885, 0.1666, 0.7125], ["N", 0.7504, 0.4773, 0.4133], ["Al", 0.6886, 0.2214, 0.2966], ["Al", 0.0684, 0.1443, 0.3844], ["N", 0.253, 0.9988, 0.3198], ["Al", 0.3019, 0.2942, 0.5739], ["O", 0.7404, 0.1879, 0.7728], ["N", 0.3971, 0.8342, 0.7105], ["Al", 0.9394, 0.5798, 0.3886], ["N", 0.1843, 0.4598, 0.5037], ["O", 0.5224, 0.0733, 0.2685], ["N", 0.8094, 0.7504, 0.81], ["Al", 0.7374, 0.4047, 0.4815], ["N", 0.7606, 0.0088, 0.8259], ["Al", 0.8648, 0.2657, 0.4046], ["Al", 0.6341, 0.0735, 0.6067], ["O", 0.901, 0.1062, 0.4108], ["Al", 0.1135, 0.0251, 0.7541], ["Al", 0.9917, 0.501, 0.2449], ["N", 0.3532, 0.6283, 0.4097], ["N", 0.9338, 0.0964, 0.512], ["O", 0.5973, 0.3875, 0.634], ["N", 0.2692, 0.1513, 0.6179], ["N", 0.364, 0.9119, 0.4248], ["Al", 0.6578, 0.6244, 0.5354], ["N", 0.1353, 0.4538, 0.2426], ["N", 0.5234, 0.8303, 0.3357], ["N", 0.032, 0.3534, 0.7712], ["O", 0.5567, 0.2786, 0.5021], ["Al", 0.4628, 0.4983, 0.8219], ["N", 0.9526, 0.7407, 0.3413], ["O", 0.2457, 0.6265, 0.6157], ["O", 0.7333, 0.0141, 0.2558], ["N", 0.3041, 0.4938, 0.3207], ["N", 0.5196, 0.527, 0.4825], ["Al", 0.1973, 0.3539, 0.7463], ["Al", 0.9379, 0.4577, 0.7482], ["Al", 0.5892, 0.8992, 0.6845], ["Al", 0.6922, 0.9772, 0.3663], ["N", 0.056, 0.69, 0.2492], ["N", 0.0198, 0.4621, 0.3976], ["Al", 0.0408, 0.7478, 0.6721], ["Al", 0.3126, 0.064, 0.3914], ["O", 0.6506, 0.9187, 0.4345], ["Al", 0.2144, 0.3299, 0.2797], ["N", 0.0716, 0.0444, 0.823], ["Al", 0.3808, 0.5824, 0.4749], ["Al", 0.7006, 0.4493, 0.2629], ["N", 0.7173, 0.811, 0.5477], ["N", 0.8492, 0.4919, 0.8059], ["O", 0.2089, 0.8575, 0.6339], ["Al", 0.4701, 0.6279, 0.3553], ["O", 0.4764, 0.9573, 0.804], ["N", 0.8132, 0.3757, 0.2554], ["Al", 0.2303, 0.2013, 0.8445], ["N", 0.9114, 0.6465, 0.6218], ["Al", 0.3402, 0.8061, 0.6394], ["Al", 0.8108, 0.1713, 0.5215], ["Al", 0.119, 0.1607, 0.6588], ["Al", 0.233, 0.6185, 0.5461], ["N", 0.0367, 0.8992, 0.5453], ["O", 0.8006, 0.9082, 0.3357], ["Al", 0.6792, 0.212, 0.7126], ["Al", 0.5526, 0.9252, 0.271], ["N", 0.2593, 0.2333, 0.5075], ["N", 0.32, 0.5313, 0.71], ["N", 0.0817, 0.3057, 0.6495], ["N", 0.712, 0.0906, 0.6737], ["N", 0.0748, 0.4886, 0.8857], ["Al", 0.3676, 0.7886, 0.3764], ["Al", 0.25, 0.6487, 0.7297], ["N", 0.7844, 0.5737, 0.5163], ["Al", 0.9211, 0.7383, 0.2608], ["N", 0.2961, 0.9827, 0.5192], ["Al", 0.1454, 0.8017, 0.3073], ["Al", 0.6925, 0.6069, 0.4379], ["Al", 0.459, 0.2146, 0.6436], ["Al", 0.9719, 0.8635, 0.8403], ["O", 0.5023, 0.1215, 0.5984], ["Al", 0.4326, 0.3237, 0.4693], ["Al", 0.1329, 0.751, 0.7863], ["Al", 0.1482, 0.0681, 0.2816], ["N", 0.6085, 0.5865, 0.368], ["O", 0.8328, 0.5081, 0.9115], ["O", 0.9448, 0.0067, 0.6315], ["Al", 0.2738, 0.614, 0.278], ["Al", 0.1535, 0.466, 0.829], ["Al", 0.469, 0.2397, 0.8705], ["Al", 0.8221, 0.9553, 0.4572], ["Al", 0.9795, 0.5793, 0.8727], ["O", 0.8091, 0.2198, 0.587], ["O", 0.3819, 0.2045, 0.8088], ["N", 0.2966, 0.2258, 0.2552], ["N", 0.6731, 0.804, 0.714], ["Al", 0.4228, 0.279, 0.7466], ["N", 0.7336, 0.1611, 0.3559], ["N", 0.2359, 0.6596, 0.8028], ["Al", 0.8638, 0.9121, 0.6913], ["Al", 0.2054, 0.9718, 0.5849], ["H", 0.3575, 0.7853, 0.2066], ["H", 0.1532, 0.4565, 0.2033], ["H", 0.9869, 0.944, 0.2092], ["H", 0.4602, 0.7225, 0.2109], ["H", 0.0276, 0.4142, 0.9134], ["H", 0.6202, 0.5078, 0.8946], ["H", 0.1587, 0.8307, 0.8735], ["H", 0.8073, 0.0034, 0.8594]]}, "structure_after_r2scan": {"lattice_angstrom": [[11.0, 0.0, 0.0], [-5.5, 9.526, 0.0], [0.0, 0.0, 25.689]], "sites_fractional": [["Mo", 0.2404, 0.7691, 0.0623], ["S", 0.9081, 0.434, 0.004], ["S", 0.9104, 0.4375, 0.1254], ["Mo", 0.4064, 0.1024, 0.0635], ["S", 0.0728, 0.7673, 0.0014], ["S", 0.0749, 0.77, 0.1233], ["Mo", 0.2407, 0.2673, 0.063], ["S", 0.9066, 0.9353, 0.0014], ["S", 0.9064, 0.9357, 0.1225], ["Mo", 0.4078, 0.6021, 0.0625], ["S", 0.0745, 0.2687, 0.0019], ["S", 0.0735, 0.2661, 0.1235], ["Mo", 0.5742, 0.9361, 0.0627], ["S", 0.2404, 0.6014, 0.0019], ["S", 0.2416, 0.6033, 0.1226], ["Mo", 0.5739, 0.4359, 0.0635], ["S", 0.2399, 0.1005, 0.0027], ["S", 0.239, 0.1007, 0.1242], ["Mo", 0.7401, 0.7681, 0.0625], ["S", 0.4072, 0.4343, 0.002], ["S", 0.4064, 0.4354, 0.124], ["Mo", 0.9062, 0.1024, 0.0625], ["S", 0.5739, 0.7691, 0.0015], ["S", 0.5748, 0.7689, 0.1232], ["Mo", 0.741, 0.2692, 0.0643], ["S", 0.4075, 0.9369, 0.0019], ["S", 0.4068, 0.9355, 0.1236], ["Mo", 0.9077, 0.6019, 0.0632], ["S", 0.5743, 0.2696, 0.0031], ["S", 0.5734, 0.2696, 0.1249], ["Mo", 0.0739, 0.9351, 0.0626], ["S", 0.7406, 0.6016, 0.0024], ["S", 0.7414, 0.603, 0.1237], ["Mo", 0.0748, 0.4348, 0.0635], ["S", 0.7401, 0.1042, 0.0021], ["S", 0.7403, 0.1015, 0.1242], ["Al", 0.378, 0.9667, 0.7445], ["N", 0.4093, 0.2306, 0.4044], ["O", 0.2148, 0.6895, 0.3264], ["N", 0.3936, 0.7185, 0.5123], ["O", 0.7235, 0.5938, 0.2538], ["Al", 0.1774, 0.449, 0.3819], ["Al", 0.8782, 0.2361, 0.6488], ["O", 0.0526, 0.7137, 0.4267], ["Al", 0.1977, 0.7906, 0.4752], ["O", 0.2036, 0.9104, 0.7624], ["N", 0.577, 0.4393, 0.8596], ["Al", 0.5009, 0.5991, 0.7304], ["Al", 0.8775, 0.1385, 0.7766], ["Al", 0.5491, 0.8139, 0.5549], ["Al", 0.1028, 0.2508, 0.4862], ["N", 0.9588, 0.9032, 0.2497], ["Al", 0.2349, 0.4539, 0.6414], ["N", 0.6011, 0.1879, 0.8714], ["N", 0.8165, 0.355, 0.6859], ["Al", 0.0191, 0.4611, 0.4749], ["Al", 0.147, 0.0149, 0.4936], ["N", 0.5345, 0.4585, 0.7565], ["O", 0.349, 0.4385, 0.5973], ["N", 0.8112, 0.7777, 0.4287], ["Al", 0.4882, 0.8844, 0.4673], ["Al", 0.7618, 0.4546, 0.6424], ["Al", 0.4051, 0.7578, 0.8068], ["Al", 0.47, 0.0845, 0.5283], ["Al", 0.6282, 0.0754, 0.8285], ["Al", 0.9869, 0.8215, 0.4064], ["N", 0.5944, 0.0095, 0.523], ["Al", 0.76, 0.724, 0.3554], ["O", 0.9898, 0.8556, 0.705], ["O", 0.1437, 0.2891, 0.4161], ["Al", 0.5613, 0.3712, 0.3691], ["N", 0.8355, 0.2975, 0.4772], ["N", 0.1152, 0.0053, 0.4198], ["N", 0.0411, 0.1386, 0.3116], ["N", 0.0603, 0.6253, 0.7229], ["N", 0.3893, 0.7391, 0.233], ["N", 0.2559, 0.3675, 0.8197], ["N", 0.5586, 0.2928, 0.3058], ["O", 0.3087, 0.1976, 0.9025], ["O", 0.9247, 0.0393, 0.7336], ["N", 0.2134, 0.1878, 0.7227], ["Al", 0.8637, 0.9939, 0.2812], ["Al", 0.3957, 0.1382, 0.2806], ["Al", 0.9378, 0.667, 0.5498], ["N", 0.5054, 0.6707, 0.8034], ["N", 0.0794, 0.6297, 0.5176], ["N", 0.5042, 0.8554, 0.6168], ["Al", 0.8848, 0.9257, 0.5632], ["Al", 0.6932, 0.811, 0.7917], ["Al", 0.7233, 0.3717, 0.8652], ["Al", 0.7117, 0.5432, 0.7984], ["N", 0.0566, 0.7503, 0.8534], ["N", 0.4728, 0.1459, 0.7118], ["N", 0.7337, 0.455, 0.4129], ["Al", 0.6692, 0.1984, 0.2963], ["Al", 0.054, 0.1244, 0.3832], ["N", 0.2357, 0.9756, 0.3189], ["Al", 0.2851, 0.2741, 0.5732], ["O", 0.7254, 0.1694, 0.7722], ["N", 0.382, 0.8134, 0.7107], ["Al", 0.9216, 0.5569, 0.3876], ["N", 0.1673, 0.4378, 0.503], ["O", 0.5044, 0.05, 0.2677], ["N", 0.7981, 0.7331, 0.8094], ["Al", 0.7205, 0.3817, 0.481], ["N", 0.7465, 0.9913, 0.8253], ["Al", 0.847, 0.2428, 0.4034], ["Al", 0.6186, 0.0519, 0.6058], ["O", 0.8882, 0.089, 0.4101], ["Al", 0.0947, 0.0071, 0.7539], ["Al", 0.9697, 0.475, 0.2395], ["N", 0.3358, 0.606, 0.4086], ["N", 0.9141, 0.0709, 0.5113], ["O", 0.5811, 0.3672, 0.6333], ["N", 0.2534, 0.1303, 0.617], ["N", 0.3481, 0.8895, 0.4243], ["Al", 0.6372, 0.598, 0.5367], ["N", 0.1166, 0.4305, 0.2394], ["N", 0.5044, 0.8065, 0.3345], ["N", 0.0178, 0.3334, 0.7709], ["O", 0.54, 0.2564, 0.502], ["Al", 0.4497, 0.4801, 0.8215], ["N", 0.9326, 0.7165, 0.3405], ["O", 0.23, 0.6058, 0.6149], ["O", 0.714, 0.9839, 0.2538], ["N", 0.2846, 0.4707, 0.3189], ["N", 0.5014, 0.5032, 0.4826], ["Al", 0.1848, 0.3351, 0.7467], ["Al", 0.9228, 0.4373, 0.7479], ["Al", 0.5742, 0.8793, 0.6841], ["Al", 0.6711, 0.9534, 0.3653], ["N", 0.0353, 0.6637, 0.2484], ["N", 0.0023, 0.4392, 0.3965], ["Al", 0.0253, 0.727, 0.6715], ["Al", 0.298, 0.0414, 0.3908], ["O", 0.6353, 0.8973, 0.4336], ["Al", 0.1954, 0.3066, 0.2775], ["N", 0.0601, 0.0269, 0.824], ["Al", 0.3634, 0.5593, 0.4739], ["Al", 0.681, 0.4234, 0.2617], ["N", 0.6971, 0.7833, 0.5506], ["N", 0.8383, 0.4745, 0.8067], ["O", 0.1935, 0.8367, 0.6334], ["Al", 0.452, 0.6052, 0.3539], ["O", 0.462, 0.9392, 0.8036], ["N", 0.7929, 0.3488, 0.2536], ["Al", 0.218, 0.1855, 0.8448], ["N", 0.8954, 0.6256, 0.6212], ["Al", 0.3242, 0.785, 0.6393], ["Al", 0.7932, 0.1481, 0.5207], ["Al", 0.1055, 0.1408, 0.6579], ["Al", 0.2157, 0.5966, 0.5452], ["N", 0.0195, 0.8774, 0.5445], ["O", 0.7826, 0.8868, 0.3365], ["Al", 0.6639, 0.1911, 0.7117], ["Al", 0.5343, 0.9021, 0.2698], ["N", 0.2411, 0.2105, 0.507], ["N", 0.3052, 0.5108, 0.7094], ["N", 0.0675, 0.2852, 0.6469], ["N", 0.6983, 0.0702, 0.673], ["N", 0.0651, 0.4716, 0.8868], ["Al", 0.3488, 0.7657, 0.3753], ["Al", 0.2333, 0.6268, 0.7291], ["N", 0.7659, 0.5514, 0.5154], ["Al", 0.8996, 0.7112, 0.2614], ["N", 0.2791, 0.9607, 0.5185], ["Al", 0.1266, 0.7779, 0.306], ["Al", 0.6775, 0.5849, 0.4393], ["Al", 0.4432, 0.1937, 0.6427], ["Al", 0.9602, 0.8457, 0.8405], ["O", 0.4877, 0.1012, 0.5978], ["Al", 0.4154, 0.3004, 0.469], ["Al", 0.1167, 0.7307, 0.7858], ["Al", 0.1306, 0.045, 0.2811], ["N", 0.5907, 0.5646, 0.3682], ["O", 0.8207, 0.4935, 0.9122], ["O", 0.9293, 0.9862, 0.631], ["Al", 0.2512, 0.59, 0.2767], ["Al", 0.1401, 0.4479, 0.8289], ["Al", 0.4586, 0.2266, 0.8704], ["Al", 0.8093, 0.9371, 0.4549], ["Al", 0.9683, 0.5615, 0.8737], ["O", 0.7927, 0.1978, 0.5861], ["O", 0.3697, 0.1883, 0.8091], ["N", 0.2786, 0.2023, 0.254], ["N", 0.6594, 0.7851, 0.7136], ["Al", 0.4088, 0.2592, 0.7463], ["N", 0.7134, 0.1372, 0.3554], ["N", 0.2215, 0.64, 0.8021], ["Al", 0.8494, 0.8919, 0.6908], ["Al", 0.1886, 0.9499, 0.5841], ["H", 0.3356, 0.7647, 0.2069], ["H", 0.1378, 0.4339, 0.2005], ["H", 0.9666, 0.9168, 0.2102], ["H", 0.4391, 0.7016, 0.2099], ["H", 0.0216, 0.3983, 0.9152], ["H", 0.6101, 0.4947, 0.8937], ["H", 0.1481, 0.8129, 0.8729], ["H", 0.7927, 0.9849, 0.8588]]}, "definitions": "The barrier for holes is the channel's valence edge less the insulator's, and that for electrons is the insulator's conduction edge less the channel's. By our own rule, the glass's valence edge passes over one filled level for every 20 anions, which in oxides usually puts it 0.2 to 0.7 eV under the highest, and with nitrogen can put it further. Its conduction edge passes over up to as many empty levels that are spread over fewer than ten atoms.", "run_times": ["r²SCAN and HSE06 on the channel in our DFT code, 2 runs (3 to 12 atoms): 8 to 30 s each on 16 vCPUs (AMD EPYC, Intel Xeon).", "melt, quench and vibrations of the glass with PET-MAD, 6 runs (135 atoms): 2,981 to 3,969 s each on 4 vCPUs (AMD EPYC).", "r²SCAN relaxation of the glass in our DFT code, 6 runs (135 atoms): 101 to 313 s each on 16 vCPUs (AMD EPYC, Intel Xeon).", "levels of the glass in our DFT code, once with HSE06 and twice with dielectric-dependent PBE0, 6 runs (135 atoms): 125 to 267 s each on 16 vCPUs (AMD EPYC).", "melt and quench of the film with PET-MAD, 16 runs (163 atoms): 945 to 3,179 s each on 4 vCPUs (AMD EPYC, Intel Xeon).", "relaxation of the sheet on the film with PET-MAD and D3, 16 runs (199 atoms): 350 to 1,351 s each on 4 vCPUs (AMD EPYC, Intel Xeon).", "r²SCAN+rVV10 relaxation of the stack in our DFT code, 16 runs (199 atoms): 61 to 206 s each on 16 vCPUs (AMD EPYC, Intel Xeon)."]}